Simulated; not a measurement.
{"formula": "Ag2BiSbSe4", "space_group": "Imma", "property": "Bader charges", "method": {"name": "r²SCAN, with Bader's analysis of the density", "program": "our DFT code", "known_error": "In our tests on over 100 crystals, our DFT code's and VASP's mean charges of an element differed by 0.01 e in the median, and by about 0.3 e at most, in perchlorates, where our DFT code's match a calculation with all the electrons."}, "notes": ["A Bader charge is not an oxidation state: in a salt it's usually smaller, and in an alloy it also counts how the atoms share the space.", "Our own script averages the atoms' charges, and gives any maximum of the density on a bond between two like atoms of a non-metal or metalloid to those atoms.", "The values leave out spin–orbit coupling.", "The remaining notes are on the crystal's structure and ground state.", "r²SCAN puts Cu's and Ag's filled d levels too high, so such a compound's gap is typically 0.6 to 1.1 eV too narrow, and can close."], "values": {"mean_charges_e": {"Ag": 0.41, "Bi": 1.11, "Sb": 0.98, "Se": -0.73}, "mean_basin_volumes_Å3": {"Ag": 19.9, "Bi": 23.5, "Sb": 22.6, "Se": 27.3}}, "structure": {"cell": {"a": 8.181, "b": 8.224, "c": 11.604}, "sites": [["Ag", "4a", 0, 0, 0], ["Ag", "4c", 0.25, 0.25, 0.25], ["Bi", "4b", 0, 0, 0.5], ["Sb", "4d", 0.25, 0.25, 0.75], ["Se", "8h", 0, 0.0015, 0.246], ["Se", "8i", 0.2419, 0.25, 0.0007]], "relaxed_in": "r²SCAN", "starting_structure": "a calculated one from the Alexandria database"}, "ground_state": {"method": "r²SCAN", "program": "our DFT code", "energy_above_hull_meV_per_atom": 18, "magnetic_order": "none"}, "run_times": {"this_property": ["Our DFT code, r²SCAN single point with Bader charges (16 atoms, 5×5×5 k-mesh): 40 s on 4 vCPUs (AMD EPYC)."]}}